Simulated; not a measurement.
{"formula": "BiNiPoO6", "space_group": "P-31c", "property": "relaxed structure and formation energy", "method": {"name": "r²SCAN+U (U = 2.4 eV on Ni)", "program": "dft", "known_error": "On oxides and halides with a U in our tests, it missed measured formation enthalpies by 0.03 eV per atom and volumes by 1% on average."}, "notes": ["DFT took every step of the relaxation. No distortion of lower symmetry was looked for, except any that an order of spins or orbitals brings, so the crystal may be unstable against one.", "The values with spin–orbit coupling rest on a further run, with no atom moved and the spins started along c. All the others leave it out. In our tests on four compounds of Pb, formation energies lay 0.12 eV per atom below measured enthalpies on average without the coupling, and 0.03 below with it.", "The hull is built from a list of measured and predicted phases of these elements, in the same method. Most of those were relaxed by a learned potential and then loosely by DFT, which in a few left the potential's cell as it was.", "The energies of the metals with a U, and of O₂, F₂ and Cl₂, each have a shift that is fitted to measured formation enthalpies.", "The density takes Po's mass number as 209.", "Our list of phases has no other structure of this formula, so none was compared.", "Nearly all the compounds of Po from which the hull is built are copies of like elements' compounds, so a missing competing phase is likelier than usual.", "Polonium has no stable isotope, so this crystal is radioactive.", "r²SCAN+U can choose the wrong magnetic order, or give one to a crystal that really has none."], "caution": "Some of these results are doubtful; see the notes after them.", "structure": {"cell": {"a": 5.3, "c": 9.565}, "sites": [["Bi", "2b", 0, 0, 0], ["Ni", "2c", "1/3", "2/3", 0.25], ["Po", "2d", "2/3", "1/3", 0.25], ["O", "12i", -0.0038, 0.3496, 0.6337]], "relaxed_in": "r²SCAN+U (U = 2.4 eV on Ni)", "before_relaxation": {"source": "a guess, made by putting other elements into another crystal's structure, with its cell estimated from like compounds, by learned potentials and a fit to DFT's volumes", "space_group": "P-31c", "cell": {"a": 5.208, "c": 10.127}, "sites": [["Bi", "2b", 0, 0, 0], ["Ni", "2c", "1/3", "2/3", 0.25], ["Po", "2d", "2/3", "1/3", 0.25], ["O", "12i", 0.0012, 0.3699, 0.6429]]}}, "values": {"formation_energy_eV_per_atom": -1.0, "energy_above_hull_meV_per_atom": 74, "band_gap_eV": 0.0, "states_at_fermi_level_per_eV_per_atom": null, "unenhanced_sommerfeld_coefficient_mJ_per_K2_per_mol_of_atoms": null, "density_g_per_cm3": 8.17, "volume_Å3_per_atom": 12.93, "magnetic_order": "antiferromagnetic", "kind_of_order_is_decided_in_this_method": true, "net_moment_μB_per_formula_unit": 0.0, "formation_energy_with_spin_orbit_eV_per_atom": -0.863, "band_gap_with_spin_orbit_eV": 0.0, "states_at_fermi_level_with_spin_orbit_per_eV_per_atom": null, "dimensions_of_bonding": 3, "is_polar": false, "nearest_neighbours_Å": {"Ni–O": 2.04, "Po–O": 2.06, "Bi–O": 2.26}, "neighbours": {"Bi": "6 O at 2.26 Å [BiO₆ octahedron]", "Ni": "6 O at 2.04 Å [NiO₆ octahedron, angles 84 to 93°]", "Po": "6 O at 2.06 Å [PoO₆ octahedron, angles 83 to 94°]", "O": "1 Ni at 2.04 Å, 1 Po at 2.06 Å and 1 Bi at 2.26 Å"}, "shortest_distances_of_other_pairs_Å": {"Ni–Po": 3.06, "Bi–Ni": 3.88, "Bi–Po": 3.88}, "lowest_mixture_of_other_formulas": [{"formula": "PoO2", "space_group": "Pbca", "share_of_atoms": 0.333, "formation_energy_eV_per_atom": -1.189, "structure_is_by_analogy": true}, {"formula": "BiO2", "space_group": "C2/c", "share_of_atoms": 0.333, "formation_energy_eV_per_atom": -1.199, "structure_is_from": "the Materials Project"}, {"formula": "Ni7O8", "space_group": "Fm-3m", "share_of_atoms": 0.238, "formation_energy_eV_per_atom": -1.166, "structure_is_from": "our own calculations"}, {"formula": "O2", "share_of_atoms": 0.095}], "energy_above_that_mixture_meV_per_atom": 74}, "notes_on_the_results": {"notes": ["Through its 6 O, Bi shares corners with 6 Ni and 6 Po. Through its 6 O, Ni shares edges with 3 Po, and corners with 6 Bi. Through its 6 O, Po shares edges with 3 Ni, and corners with 6 Bi.", "The formation energy is relative to rhombohedral Bi, Ni's fitted energy, simple cubic Po and O₂'s fitted energy.", "The PoO₂ in the mixture lies 73 meV per atom below a measured form, which is in space group Fm-3m (COD 1534201).", "The relaxed crystal is itself among the listed phases, one built by analogy with a form of BiNiTeO₆.", "A distortion to a lower symmetry shifts atoms by up to 0.10 Å, which is averaged out in the structure that is given. Before that averaging, Ni has 6 O (3 at 2.01 and 3 at 2.06 Å).", "Occupations of the d shells' natural orbitals, out of 1 for each spin, with U = 2.4 eV on Ni: Ni, majority 0.99 × 3, 0.97 × 2 and minority 0.99 × 3, 0.16 × 2.", "The electrons with a U may settle in several states, and this is the lowest that a search found in this cell.", "It has no gap, as the valence and conduction bands overlap, by at least 0.15 eV.", "With spin–orbit coupling it has no gap, as the valence and conduction bands overlap by at least 0.15 eV. Without it there is none, as they overlap by at least 0.15 eV. The two overlaps come from different k-points, so a change in them needn't all be the coupling's.", "The crystal comes out as a metal with its U, which suits insulators: a U favours moments, and an order of charges or orbitals that would open a gap can be missed.", "No value is given for the states at the Fermi level or the Sommerfeld coefficient, since the states vary too steeply with energy there for an average to describe them."]}, "run_times": {"relaxation_and_ground_state": ["r²SCAN+U single point, 18 runs: from 12 s (18 atoms, 75 k-points, light settings) to 3.8 min (18 atoms, 48 k-points, spin-polarised) on 4 vCPUs, summing to 19 min.", "r²SCAN+U single point, 23 runs (spin-polarised): from 16 s (18 atoms, 96 k-points, light settings) to 5.2 min (36 atoms, 300 k-points) on 16 vCPUs (Intel Xeon), summing to 34 min.", "r²SCAN+U search for the lowest filling of the orbitals, 3 runs (spin-polarised, light settings): from 17 s (18 atoms, 12 k-points) to 66 s (36 atoms, 9 k-points) on 4 vCPUs (Intel Xeon), summing to 2.2 min.", "r²SCAN+U relaxation, 13 runs: from 82 s (18 atoms, 75 k-points, spin-polarised, 5 steps) to 23 min (36 atoms, 300 k-points, spin-polarised, 5 steps) on 16 vCPUs (Intel Xeon), summing to 90 min.", "r²SCAN+U single point with band energies, 3 runs (18 atoms, 450 k-points, spin-polarised): from 86 s (bands at 9 k-points) to 3.7 min (bands at 206 k-points) on 16 vCPUs (Intel Xeon), summing to 6.7 min.", "r²SCAN+U single point with density of states (18 atoms, 75 k-points, 600-point k-mesh for the density of states, spin-polarised): 60 s on 16 vCPUs (Intel Xeon).", "r²SCAN+U+SOC single point with density of states (18 atoms, 75 k-points, 600-point k-mesh for the density of states): 15 min on 16 vCPUs (Intel Xeon).", "r²SCAN+U+SOC single point with band energies (18 atoms, 75 k-points, bands at 11 k-points): 2.7 min on 16 vCPUs (Intel Xeon).", "Together these used 41 vCPU-hours."]}}